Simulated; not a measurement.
{"formula": "BaCuN", "space_group": "P4_2/mmc", "property": "electric field gradients and quadrupole couplings", "method": {"name": "r²SCAN", "program": "dft", "known_error": "In our tests on 74 crystals, 83 quadrupole couplings of various elements lay typically 10% from the measured ones, and within 25% four times in five, though small ones can be far off."}, "notes": ["The gradients are for atoms at rest. Vzz is the tensor's principal value of largest size. A coupling is the size of eQVzz/h, for the isotope's tabulated quadrupole moment Q (Stone, IAEA, INDC(NDS)-0833, 2021)."], "caution": "Some of these results are doubtful; see the notes after them.", "values": {"sites": {"Ba": {"Vzz_1e21_V_per_m2": -24.3, "asymmetry": 0.0, "isotope": "137Ba", "quadrupole_coupling_size_MHz": 138, "highest_NQR_line_MHz": 69.2}, "Cu": {"Vzz_1e21_V_per_m2": -8.42, "asymmetry": 0.31, "Vzz_axis": "at right angles to c (towards a neighbouring N)", "isotope": "63Cu", "quadrupole_coupling_size_MHz": 44.8, "highest_NQR_line_MHz": 22.8}, "N": {"Vzz_1e21_V_per_m2": 4.55, "asymmetry": 0.66, "isotope": "14N", "quadrupole_coupling_size_MHz": 2.25, "highest_NQR_line_MHz": 2.06}}}, "structure": {"cell": {"a": 3.775, "c": 8.203}, "sites": [["Ba", "2e", 0, 0, 0.25], ["Cu", "2b", 0.5, 0.5, 0], ["N", "2c", 0, 0.5, 0]], "relaxed_in": "r²SCAN", "starting_structure": "a calculated one from the Alexandria database"}, "ground_state": {"method": "r²SCAN", "program": "dft", "energy_above_hull_meV_per_atom": 99, "magnetic_order": "none"}, "notes_on_the_results": {"notes": ["By Löwdin's projections, Cu's d orbitals hold 9.59 electrons, and dxy + dx²−y² − (dxz + dyz)/2 − dz² is +0.28, with z along the axis of Vzz. These counts move charge from anions to cations, so they compare only between sites with like neighbours, and to about 0.03 electron. A positive imbalance makes Vzz more positive, but uneven p orbitals, which aren't counted, often outweigh it.", "At Ba and N, a coarser mesh of k-points may change the gradient by up to a quarter, or by 0.04 × 10²¹ V/m² where it is small.", "The remaining notes are on the crystal's structure and ground state.", "The crystal lies 99 meV per atom above another structure of this formula, a measured one (COD 1005050) in space group C2/c.", "The ground state's bands, in r²SCAN, touch or overlap only slightly, and that functional can close a real gap."]}, "run_times": {"this_property": ["r²SCAN single point with electric field gradients (6 atoms, 3,150 k-points): 11 s on 16 vCPUs (Intel Xeon).", "r²SCAN single point with electric field gradients (6 atoms, 1,568 k-points): 30 s on 4 vCPUs (Intel Xeon).", "r²SCAN single point (6 atoms, 726 k-points): 17 s on 4 vCPUs (Intel Xeon).", "Together these used 6.1 vCPU-minutes."]}}